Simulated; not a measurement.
{"formula": "Ca(HF2)2", "space_group": "Fddd", "property": "band gap under pressure", "method": {"name": "r²SCAN, from cells of slightly less and more volume with the shape and atoms relaxed, at 0 K", "program": "dft", "known_error": "In our tests of r²SCAN on nine mostly stiff crystals without moments, the gap's dE/d ln V was on average 1.0 eV from the measured one and its dE/dP 7 meV per GPa, though a soft crystal's error per GPa can be many times that."}, "notes": ["The remaining notes are on the crystal's structure and ground state.", "The gap of a halide in r²SCAN is typically 25 to 35% too narrow, by our tests."], "structure": {"origin_choice": 2, "cell": {"a": 5.543, "b": 10.102, "c": 10.517}, "sites": [["Ca", "8a", 0.125, 0.125, 0.125], ["H", "16g", 0.125, 0.125, 0.5053], ["F", "32h", 0.0359, 0.3054, 0.9932]], "relaxed_in": "r²SCAN", "starting_structure": "a calculated one from the Materials Project"}, "values": {"gap_slope_with_pressure_meV_per_GPa": 90.8, "gap_slope_with_log_volume_eV": -5.15, "least_direct_gap_slope_with_log_volume_eV": -5.15, "hydrostatic_bulk_modulus_GPa": 56.7}, "ground_state": {"method": "r²SCAN", "program": "dft", "energy_above_hull_meV_per_atom": 0, "band_gap_eV": 8.67, "magnetic_order": "none"}, "notes_on_the_results": {"notes": ["With 2% less and more volume (steps of 0.02 in ln V), and the shape and atoms relaxed, the pressure changes by +1.18 and −1.08 GPa, which is a bulk modulus of 56.7 GPa. Each 1% of volume changes a by 0.18%, b by 0.13% and c by 0.69%.", "The r²SCAN gap changes by +102 meV when squeezed and by −104 meV when stretched, so dE/d ln V is −5.15 eV and dE/dP is 90.8 meV per GPa.", "The gap stays direct, so the least direct gap has nearly the same slope."]}, "run_times": {"this_property": ["r²SCAN relaxation in a fixed cell, 6 runs (14 atoms, 256 k-points): from 7 s (1 step) to 11 s (3 steps) on 16 vCPUs (AMD EPYC), summing to 52 s.", "r²SCAN single point with band energies, 3 runs (14 atoms, 4×4×4 k-mesh, bands at 45 k-points): 10 to 12 s each on 4 vCPUs (AMD EPYC), summing to 34 s.", "Together these used 16 vCPU-minutes."]}}